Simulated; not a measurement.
{"formula": "Cd4Al6O12Te", "space_group": "I-43m", "property": "surface energy and band edges", "of": {"face": "(1 0 0)", "terminations": ["4 O, with 2 Cd at 0.33 Å beneath it as cut", "2 O, with Al4Te at 0.71 Å beneath it as cut"]}, "method": {"name": "r²SCAN on a slab", "program": "dft"}, "notes": ["The cut breaks 5.0 Al–O (1.76 Å), 2.5 Cd–O (2.21 Å) and 2.5 Cd–Te (2.80 Å) bonds per nm², for the two new faces together.", "The slab's two sides differ, so its energy and stress are their means, and any pair of numbers is in the order of the terminations.", "The slab is bare and stoichiometric. A learned potential (PET-OMat) chose its cut.", "The values leave out spin–orbit coupling.", "The remaining notes are on the crystal's structure and ground state.", "The gap in r²SCAN is typically 20 to 30% too narrow, by our tests.", "With spin–orbit coupling a gap in r²SCAN is usually too narrow, so it needn't be nearer the real one than the gap without."], "caution": "Some of these results are doubtful; see the notes after them.", "values": {"mean_surface_energy_J_per_m2": null, "ionisation_energy_eV": null, "electron_affinity_eV": null}, "structure": {"cell": {"a": 8.977}, "sites": [["Cd", "8c", 0.1799, 0.1799, 0.1799], ["Al", "12d", 0.25, 0.5, 0], ["O", "24g", 0.1436, 0.1436, 0.4207], ["Te", "2a", 0, 0, 0]], "relaxed_in": "r²SCAN", "starting_structure": "a calculated one from the Materials Project", "slab": {"atoms": 115, "thickness_A": 22.4, "surface_cell": {"a": 8.98, "b": 8.98, "gamma": 90.0}}}, "ground_state": {"method": "r²SCAN", "program": "dft", "energy_above_hull_meV_per_atom": 0, "magnetic_order": "none"}, "notes_on_the_results": {"notes": ["As cut, the slab has an electric field inside, from a polar cut or from charge that passes between its sides, and it wasn't relaxed. Another termination of this face needn't have one. Such a field tilts a slab's levels, and makes its energy depend on its thickness. So its figures are unreliable, and none is given as a value."], "on_the_method": {"known_error": "None applies, since it gives no value."}}, "run_times": {"this_property": ["The learned potential PET-OMat, first guess at the structure, which DFT may not use (23 atoms): 11 s on 4 vCPUs (AMD EPYC).", "The learned potential PET-OMat, screening and relaxations of candidate slabs, 6 runs: from 81 s (at most 128 atoms, 1 face) to 8.8 min (at most 200 atoms, 1 face) on 16 vCPUs (AMD EPYC), summing to 24 min.", "r²SCAN single point, 19 runs: from 16 s (23 atoms, 66 k-points) to 9.3 min (184 atoms, 21 k-points, cell with vacuum) on 16 vCPUs (AMD EPYC), summing to 49 min.", "r²SCAN single point, 2 runs (23 atoms): 15 s (40 k-points) and 18 s (36 k-points) on 4 vCPUs (AMD EPYC).", "r²SCAN single point, 3 runs (23 atoms): from 13 s (54 k-points) to 2.5 min (539 k-points) on 4 vCPUs (Intel Xeon), summing to 3.4 min.", "r²SCAN single point, 4 runs: from 23 s (69 atoms, 9 k-points, cell with vacuum) to 5.7 min (115 atoms, 21 k-points, cell with vacuum) on 16 vCPUs (AMD EPYC), summing to 11 min.", "r²SCAN relaxation in a fixed cell, 2 runs (115 atoms, cell with vacuum): 90 s (3 k-points, 7 steps) and 6.4 min (10 k-points, 5 steps) on 16 vCPUs (AMD EPYC).", "r²SCAN relaxation in a fixed cell (69 atoms, 4 k-points, cell with vacuum, 14 steps): 2.5 min on 4 vCPUs (AMD EPYC 9R45).", "r²SCAN relaxation in a fixed cell, 2 runs (cell with vacuum): 50 s (115 atoms, 4 k-points, 7 steps) and 17 min (184 atoms, 10 k-points, 9 steps) on 16 vCPUs (AMD EPYC).", "HSE06 single point with band energies (23 atoms, 3×3×3 k-mesh, bands at 1 k-point): 53 s on 16 vCPUs (Intel Xeon).", "r²SCAN single point with band energies (23 atoms, 3×3×3 k-mesh, bands at 1 k-point): 11 s on 4 vCPUs (AMD EPYC).", "r²SCAN single point with band energies (115 atoms, 9 k-points, bands at 16 k-points, cell with vacuum): 1.8 min on 16 vCPUs (AMD EPYC).", "HSE06 single point, 2 runs (cell with vacuum): 1.9 min (69 atoms, 4 k-points) and 16 min (115 atoms, 6 k-points) on 16 vCPUs (AMD EPYC).", "Together these used 35 vCPU-hours.", "These runs were for 7 cuts of its faces together."]}}